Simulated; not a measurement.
{"formula": "C9H18ClN", "space_group": "P2_1", "property": "band gap under pressure", "method": {"name": "r²SCAN+rVV10, from cells of slightly less and more volume with the shape and atoms relaxed, at 0 K", "program": "dft", "known_error": "In our tests of r²SCAN on nine mostly stiff crystals without moments, the gap's dE/d ln V was on average 1.0 eV from the measured one and its dE/dP 7 meV per GPa, though a soft crystal's error per GPa can be many times that."}, "notes": ["Its molecules, chains or layers are only weakly bound to one another, so the modulus, and any slope per GPa, is rough.", "The remaining notes are on the crystal's structure and ground state.", "In a crystal of molecules, the gap in r²SCAN+rVV10 was typically 35 to 45% narrower than by G₀W₀ in our tests."], "values": {"gap_slope_with_pressure_meV_per_GPa": 268, "gap_slope_with_log_volume_eV": -3.56, "least_direct_gap_slope_with_log_volume_eV": -3.71, "hydrostatic_bulk_modulus_GPa": 13.3}, "structure": {"cell": {"a": 5.941, "b": 10.21, "c": 7.784, "beta": 96.29}, "sites": [["C", "2a", -0.0009, 0, 0.1195], ["C", "2a", 0.0574, 0.1471, 0.1151], ["C", "2a", 0.191, 0.578, 0.6272], ["C", "2a", 0.159, 0.5275, 0.1939], ["C", "2a", 0.2013, 0.6688, 0.9292], ["C", "2a", 0.1349, 0.9276, 0.4142], ["C", "2a", 0.2145, 0.5281, 0.0075], ["C", "2a", 0.3124, 0.6707, 0.7621], ["C", "2a", 0.4272, 0.4479, -0.0031], ["H", "2a", 0.0021, 0.5785, 0.2133], ["H", "2a", 0.0631, 0.6307, 0.5428], ["H", "2a", 0.1734, 0.3843, 0.7107], ["H", "2a", 0.1195, 0.926, 0.0865], ["H", "2a", 0.1399, 0.1908, 0.2338], ["H", "2a", 0.1542, 0.1695, 0.0078], ["H", "2a", 0.0753, 0.9015, 0.5369], ["H", "2a", 0.1471, 0.4267, 0.24], ["H", "2a", 0.2617, 0.7479, 0.0165], ["H", "2a", 0.3075, 0.5315, 0.5474], ["H", "2a", 0.2158, 0.8434, 0.3607], ["H", "2a", 0.3068, 0.7688, 0.706], ["H", "2a", 0.2513, 0.0101, 0.4335], ["H", "2a", 0.298, 0.5756, 0.2733], ["H", "2a", 0.4022, 0.3483, 0.042], ["H", "2a", 0.4791, 0.44, 0.8671], ["H", "2a", 0.4913, 0.6455, 0.7878], ["H", "2a", 0.4343, 0.9919, 0.9179], ["N", "2a", 0.0659, 0.4671, 0.7052], ["Cl", "2a", 0.3387, 0.2301, 0.6234]], "relaxed_in": "r²SCAN+rVV10", "starting_structure": "a measured one from the Crystallography Open Database"}, "ground_state": {"method": "r²SCAN+rVV10", "program": "dft", "energy_above_hull_meV_per_atom": 127, "band_gap_eV": 5.76, "magnetic_order": "none"}, "notes_on_the_results": {"notes": ["With 2% less and more volume (steps of 0.02 in ln V), and the shape and atoms relaxed, the pressure changes by +0.29 and −0.24 GPa, which is a bulk modulus of 13.3 GPa. Each 1% of volume changes a by 0.30%, b by 0.41% and c by 0.32%, and the angles too.", "The r²SCAN+rVV10 gap changes by +71 meV when squeezed and by −72 meV when stretched, so dE/d ln V is −3.56 eV and dE/dP is 267.5 meV per GPa.", "The least direct gap changes by +74 meV when squeezed and by −75 meV when stretched, so its dE/d ln V is −3.71 eV and its dE/dP is 278.4 meV per GPa.", "The remaining notes are on the crystal's structure and ground state.", "Its volume ends 5% smaller than in the measured structure from which it began. The calculation leaves out thermal and zero-point expansion."]}, "run_times": {"this_property": ["r²SCAN+rVV10 relaxation in a fixed cell, 9 runs (58 atoms, 80 k-points): from 27 s (1 step) to 2.0 min (8 steps) on 16 vCPUs, summing to 10 min.", "r²SCAN+rVV10 single point with band energies, 3 runs (58 atoms, 24 k-points, bands at 29 k-points): 9 to 19 s each on 16 vCPUs, summing to 47 s.", "Together these used 3.0 vCPU-hours."]}}